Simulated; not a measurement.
{"formula": "Ca2La2Ru", "space_group": "P4/mmm", "property": "Mössbauer parameters", "of": {"nucleus": "99Ru"}, "method": {"name": "r²SCAN", "program": "dft", "known_error": "In our tests its isomer shifts missed 11 measured ones by 0.06 mm/s on average, of a range of 1.9."}, "notes": ["The parameters are for atoms at rest. Velocities are for the γ ray of 89.4 keV. The coupling is eQVzz, for the excited level's tabulated quadrupole moment Q of +231 mb (Stone, IAEA, INDC(NDS)-0833, 2021).", "The isomer shift is against Ru metal, from the density at the nucleus by a straight line that is fitted to the measured shifts of 11 sites. Four of those are complex ions, which we calculated in salts of our own choice. We haven't compared this nucleus's calculated couplings with measured ones."], "values": {"sites": {"Ru": {"isomer_shift_mm_per_s": 0.02, "quadrupole_coupling_mm_per_s": -0.84, "Vzz_1e21_V_per_m2": -10.8, "asymmetry": 0, "Vzz_axis": "along c (towards a neighbouring Ca)"}}}, "structure": {"cell": {"a": 5.454, "c": 5.995}, "sites": [["Ca", "1a", 0, 0, 0], ["Ca", "1c", 0.5, 0.5, 0], ["La", "2e", 0, 0.5, 0.5], ["Ru", "1b", 0, 0, 0.5]], "relaxed_in": "r²SCAN", "starting_structure": "a calculated one from the Alexandria database"}, "ground_state": {"method": "r²SCAN", "program": "dft", "energy_above_hull_meV_per_atom": 49, "magnetic_order": "none"}, "notes_on_the_results": {"notes": ["By Löwdin's projections, Ru's d orbitals hold 7.62 electrons, and dxy + dx²−y² − (dxz + dyz)/2 − dz² is −0.13, with z along the axis of Vzz. These counts move charge from anions to cations, so they compare only between sites with like neighbours, and to about 0.03 electron. A positive imbalance makes Vzz more positive, but uneven p orbitals, which aren't counted, often outweigh it."]}, "run_times": {"this_property": ["r²SCAN single point with electric field gradients, 2 runs (5 atoms): 16 s (1,008 k-points) and 25 s (2,178 k-points) on 4 vCPUs (AMD EPYC).", "r²SCAN single point (5 atoms, 490 k-points): 14 s on 4 vCPUs (AMD EPYC).", "Together these used 3.7 vCPU-minutes."]}}